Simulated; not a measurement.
{"guest": "Mg", "face": "CoAl(110)", "about": "Mg in place of Co, from the face inwards. That bears on whether it gathers at the face of a growing film of CoAl, or is buried in it. The face was cut from the crystal with a = 2.84 Å, with Al and Co outermost. It's the face that NiAl and RhAl have lowest in rev-vdW-DF2, and its surface energy is 5% above that of CoAl's own lowest, (210), at the middle of the film's range of chemical potentials. In r²SCAN+rVV10 a thinner clean slab has a lower magnetic state, which isn't used.", "method": "Plane-wave PAW DFT in VASP 6.6.1, with its usual datasets at 450 eV. rev-vdW-DF2 made the structures, from the proposals of the learned potential PET-MAD. RPBE, BEEF-vdW and r²SCAN+rVV10 are single points on those, with all lengths scaled to each one's own lattice. The face is an ideal one, in a small cell with no other defect, and energies are electronic unless they say otherwise. The slab is Al36Co36, 10.1 Å thick with its lowest 24 atoms held, in a cell of 0.68 nm² by 23.5 Å. Its k-mesh is 3×3 for structures and 4×4 shifted for energies, which are extrapolated from a Gaussian smearing of 0.2 eV, and have a dipole correction. The slab's runs have no spin, and each state was tested for a magnet from one start in rev-vdW-DF2. Against rev-vdW-DF2's, lengths are +1.3% in RPBE, +0.7% in BEEF-vdW, -0.7% in r²SCAN+rVV10. The guest is counted from solid Mg, and the atom that it replaces from ferromagnetic solid Co, which needn't be in equilibrium with this compound.", "search": "One Co atom was replaced in each of 3 of its planes. At each site, PET-MAD relaxed 32 starts up to 1.5 Å off the site, and DFT the lowest one or two that stayed within 2.4 Å of it and left the other atoms on theirs. Any structure in which whole planes of the film had slid was set aside, even if lower, since these values are for the unfaulted film. The guest may be lower between the atoms, on top of the face, or where a neighbour has filled the site, none of which is sought here, and nor is any barrier.", "known_errors": ["Our check against measurements, mostly quoted ones, had only lone atoms in pure metals, with no halogen and only two on a lattice site. It added the interstitials' zero-point energies. For the deepest H's energy against the enthalpy of solution in the bulk, in 14 cases (H), rev-vdW-DF2 was off by a mean 0.11 eV (24% of their mean size), and by 21% in the changes between them, which met our mark. The first figure is 42% in RPBE, 52% in BEEF-vdW and 23% in r²SCAN+rVV10. For the face's state against the deepest, beside the enthalpy of segregation, in 15 cases (C, S, Si and H), rev-vdW-DF2 was off by a mean 0.29 eV (23% of their mean size), and by 56% in the changes between them, which missed our mark. The first figure is 25% in RPBE, 25% in BEEF-vdW and 30% in r²SCAN+rVV10. Those on a lattice site were off by 0.70 eV (50%) and 0.75 eV (79%), against measurements that we had marked beforehand as weak.", "In random samples, the differences between a case's states and tops moved by a mean 0.01 eV (1% of their mean size) and at most 0.10 eV, in 174 cases, with two more k-points each way in rev-vdW-DF2. Lone atoms' formation energies then moved by a mean 0.01 eV (1% of their mean size) and at most 0.14 eV, in 171 cases. The Bader charges' grid wasn't tested.", "Our DFT code, a second code with its own datasets, differed on the energies between states and tops by a mean 0.02 eV (1% of their mean size) and at most 0.14 eV, in 122 cases, and in r²SCAN+rVV10 by a mean 0.02 eV (1% of their mean size) and at most 0.15 eV, in 122 cases. It didn't repeat the formation energies.", "On lattice sites, a larger slab moved those differences in rev-vdW-DF2 by a mean 0.11 eV (13% of their mean size) and at most 0.53 eV, in 18 cases, and the formation energies by a mean 0.09 eV (5% of their mean size) and at most 0.59 eV, in 20 cases.", "Between the atoms, a larger slab moved those differences in rev-vdW-DF2 by a mean 0.08 eV (4% of their mean size) and at most 0.37 eV, in 9 cases, and the formation energies by a mean 0.05 eV (4% of their mean size) and at most 0.20 eV, in 9 cases.", "With three times the starts, on the same potential, 1 of 119 states and 1 of 15 tops were new or over 0.05 eV lower."], "sites": [{"site_under_the_outermost_atoms_Å": 0.2, "the_guest_lies": "beside or over the vacancy, rather than in it", "formation_energy_eV": {"rev-vdW-DF2": -0.12, "RPBE": 0.01, "BEEF-vdW": 0.03, "r²SCAN+rVV10": -0.18, "range": "0.21 eV, of values near zero", "signs": "too near zero to tell"}, "energy_over_that_at_4.1_Å_eV": {"rev-vdW-DF2": -2.53, "RPBE": -2.29, "BEEF-vdW": -2.36, "r²SCAN+rVV10": -2.72, "range": "0.43 eV, 17% of their mean size", "signs": "agree"}, "in_rev-vdW-DF2": {"move_off_the_site_Å": 1.24, "height_over_the_clean_face's_outermost_atoms_Å": 1.04, "nearest_neighbours_Å": {"Al": [2.77, 2.77, 2.8, 2.8], "Co": [3.02, 3.02]}, "bader_charge_e": 1.21, "largest_move_of_a_film_atom_Å": 0.14, "it_and_its_neighbours_Å": "Mg 0.00 0.00 1.04; Al 1.45 2.09 -0.06; Al -1.45 -2.09 -0.06; Al -2.48 0.70 -0.06; Al 2.48 -0.70 -0.06; Co -0.93 2.61 -0.14; Co 0.93 -2.62 -0.14"}}, {"site_under_the_outermost_atoms_Å": 2.1, "the_guest_lies": "in the site", "formation_energy_eV": {"rev-vdW-DF2": 1.54, "RPBE": 1.55, "BEEF-vdW": 1.6, "r²SCAN+rVV10": 1.64, "range": "0.10 eV, 6% of their mean size", "signs": "agree"}, "energy_over_that_at_4.1_Å_eV": {"rev-vdW-DF2": -0.87, "RPBE": -0.76, "BEEF-vdW": -0.79, "r²SCAN+rVV10": -0.9, "range": "0.14 eV, 17% of their mean size", "signs": "agree"}, "in_rev-vdW-DF2": {"move_off_the_site_Å": 0.28, "height_over_the_clean_face's_outermost_atoms_Å": -1.86, "nearest_neighbours_Å": {"Al": [2.58, 2.58, 2.59, 2.59, 2.7, 2.7, 2.72, 2.72], "Co": [2.59, 2.59, 2.8, 2.8, 3.01, 3.01]}, "bader_charge_e": 1.46, "largest_move_of_a_film_atom_Å": 0.39, "it_and_its_neighbours_Å": "Mg 0.00 0.00 -1.86; Al 1.48 2.09 -2.10; Al -1.48 -2.09 -2.10; Al 2.48 -0.69 -2.10; Al -2.48 0.69 -2.10; Co -1.85 -0.66 -0.17; Co 1.85 0.66 -0.17; Al 0.51 -1.42 0.38; Al -0.51 1.42 0.38; Al 0.48 -1.36 -4.16; Al -0.48 1.36 -4.16; Co -0.93 2.63 -2.11; Co 0.93 -2.63 -2.11; Co -1.88 -0.67 -4.11; Co 1.88 0.67 -4.11"}}, {"site_under_the_outermost_atoms_Å": 4.1, "the_guest_lies": "in the site", "formation_energy_eV": {"rev-vdW-DF2": 2.41, "RPBE": 2.31, "BEEF-vdW": 2.39, "r²SCAN+rVV10": 2.54, "range": "0.23 eV, 10% of their mean size", "signs": "agree"}, "in_rev-vdW-DF2": {"move_off_the_site_Å": 0.08, "height_over_the_clean_face's_outermost_atoms_Å": -4.06, "nearest_neighbours_Å": {"Al": [2.56, 2.56, 2.57, 2.57, 2.59, 2.59, 2.6, 2.6], "Co": [2.78, 2.78, 2.8, 2.8, 2.85, 2.85]}, "bader_charge_e": 1.46, "largest_move_of_a_film_atom_Å": 0.19, "it_and_its_neighbours_Å": "Mg 0.00 0.00 -4.06; Al -1.47 -2.10 -4.09; Al 1.47 2.10 -4.09; Al -2.48 0.70 -4.09; Al 2.48 -0.70 -4.09; Al 0.50 -1.41 -1.94; Al -0.50 1.41 -1.94; Al -0.49 1.39 -6.21; Al 0.49 -1.39 -6.20; Co -1.87 -0.66 -2.11; Co 1.87 0.66 -2.11; Co -0.94 2.64 -4.10; Co 0.94 -2.64 -4.10; Co 1.88 0.66 -6.11; Co -1.88 -0.67 -6.11"}}], "run_times": ["rev-vdW-DF2 single points on a crystal at several volumes in VASP, 3 runs (2 atoms): 338 to 495 s each on 16 vCPUs (AMD EPYC).", "RPBE single points on a crystal at several volumes in VASP, 3 runs (2 atoms): 24 to 76 s each on 16 vCPUs (AMD EPYC).", "BEEF-vdW single points on a crystal at several volumes in VASP, 3 runs (2 atoms): 388 to 449 s each on 16 vCPUs (AMD EPYC).", "r²SCAN+rVV10 single points on a crystal at several volumes in VASP, 3 runs (2 atoms): 83 to 214 s each on 16 vCPUs (AMD EPYC).", "a search with the learned potential PET-MAD, 4 runs (72 atoms): 66 to 189 s each on 16 vCPUs (AMD EPYC, Intel Xeon).", "rev-vdW-DF2 relaxation of a slab in VASP, with the learned potential PET-MAD choosing the steps, 5 runs (72 atoms): 583 to 956 s each on 16 vCPUs (AMD EPYC).", "rev-vdW-DF2 single point on a slab in VASP, with Bader's charges by critic2, 4 runs (72 atoms): 545 to 780 s each on 16 vCPUs (AMD EPYC, Intel Xeon).", "RPBE, BEEF-vdW and r²SCAN+rVV10 single points on a slab in VASP, 4 runs (72 atoms): 2,592 to 3,101 s each on 16 vCPUs (AMD EPYC).", "rev-vdW-DF2 test for spin in VASP, 4 runs (72 atoms): 2,198 to 9,126 s each on 16 vCPUs (AMD EPYC, Intel Xeon)."]}